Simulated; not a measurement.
{"formula": "Sr2Nb2O7", "space_group": "Cmc2_1", "property": "relaxed structure and ground state", "method": {"name": "revPBE", "program": "dft", "in_general": "The crystal is relaxed with density functional theory in a plane-wave PAW code, using revPBE, a GGA functional, with spin. DFT starts from a learned potential's guess (PET-MAD or PET-OMat) where that lies near the starting structure, and from the starting structure too where the guess goes far. A few collinear magnetic orders are tried wherever a moment survives, and the relaxation keeps the starting symmetry unless such an order lowers it. All this is at 0 K, for perfectly ordered crystals, without zero-point energy, spin–orbit coupling, a Hubbard U or long-range dispersion forces."}, "values": {"volume_Å3_per_atom": 14.66, "density_g_per_cm3": 4.87, "formation_energy_eV_per_atom": -2.783, "band_gap_eV": 2.87, "least_direct_gap_eV": 3.16, "magnetic_order": "none"}, "structure": {"cell": {"a": 3.979, "b": 27.53, "c": 5.887}, "sites": [["Sr", "4a", 0, 0.0502, 0], ["Sr", "4a", 0, 0.209, 0.4303], ["Nb", "4a", 0, 0.339, 0.4659], ["Nb", "4a", 0, 0.4405, 1.0056], ["O", "4a", 0, 0.0493, 0.5461], ["O", "4a", 0, 0.1506, 0.0072], ["O", "4a", 0, 0.2865, 0.6753], ["O", "4a", 0, 0.302, 0.2076], ["O", "4a", 0, 0.3893, 0.8096], ["O", "4a", 0, 0.4074, 0.3143], ["O", "4a", 0, 0.4911, 0.7758]], "relaxed_in": "revPBE", "starting_structure": "a measured one from the Crystallography Open Database", "before_relaxation": {"space_group": "Cmc2_1", "cell": {"a": 3.933, "b": 26.726, "c": 5.683}, "sites": [["Sr", "4a", 0, 0.0516, 0], ["Sr", "4a", 0, 0.2059, 0.437], ["Nb", "4a", 0, 0.3381, 0.4685], ["Nb", "4a", 0, 0.4423, 0.9971], ["O", "4a", 0, 0.05, 0.5283], ["O", "4a", 0, 0.15, 0.0103], ["O", "4a", 0, 0.287, 0.6873], ["O", "4a", 0, 0.299, 0.2033], ["O", "4a", 0, 0.387, 0.8023], ["O", "4a", 0, 0.408, 0.2983], ["O", "4a", 0, 0.493, 0.7493]]}}, "measured": ["Measured at an unlisted temperature: a = 3.933 Å, b = 26.726 Å and c = 5.683 Å (Ishizawa et al., Acta Crystallographica B 31, 1912, 1975; COD 2106522). The relaxed volume is 8.0% larger. In the measured cell, the relaxed fractional coordinates put every atom within 0.14 Å of its measured place."], "notes_on_the_results": {"notes": ["Relaxed Sr₂Nb₂O₇: space group Cmc2_1, 22 atoms in the primitive cell, 14.66 Å³ per atom, 4.87 g/cm³", "Neighbours: Sr1 has 12 O at 2.55 to 3.21 Å [SrO₁₂ cuboctahedron]. Sr2 has 9 O (7 at 2.50 to 2.96 and 2 at 3.43 Å) [1 more O at 3.76 Å]. Nb1 and Nb2 have 6 O (5 at 1.82 to 2.08 and 1 at 2.45 to 2.46 Å) [NbO₆ octahedron, uneven bonds, angles 76 to 103°]. O1 has 2 Nb at 2.02 Å (159° apart) and 3 Sr (1 at 2.67, 1 at 2.75 and 1 at 3.21 Å). O2 has 2 Nb at 2.02 Å (159° apart) and 2 Sr at 2.76 and 2.96 Å. O3 and O4 have 1 Nb at 1.83 to 1.90 Å and 3 Sr at 2.50 to 2.88 Å. O5 has 2 Nb at 1.82 and 2.45 Å (164° apart) and 4 Sr (2 at 3.17 and 2 at 3.43 Å). O6 has 2 Nb at 2.03 and 2.08 Å (142° apart) and 2 Sr at 2.55 Å. O7 has 2 Nb at 1.94 and 2.46 Å (176° apart) and 4 Sr (2 at 2.81 and 2 at 2.89 Å). The shortest Sr–Nb distance is 3.53 Å, Nb–Nb 3.89 Å and Sr–Sr 3.98 Å.", "Formation energy: −2.783 eV per atom, from fcc Sr (space group Fm-3m, ferromagnetic in revPBE, unlike the real metal), bcc Nb (space group Im-3m) and O₂ molecules.", "Magnetism: no moments survive from a start with parallel spins.", "Band gap (revPBE): 2.87 eV, indirect, from a point near k = (0.5, 0, 0.13) to Γ. The least direct gap is 3.16 eV, at Γ. Here k is in the reciprocal axes of the conventional cell."]}, "run_times": {"this_calculation": ["revPBE single point, 2 runs (22 atoms): 18 s (40 k-points, spin-polarised) and 66 s (160 k-points) on 4 vCPUs (AMD EPYC).", "revPBE relaxation (22 atoms, 40 k-points, 9 steps): 27 s on 4 vCPUs (AMD EPYC).", "revPBE single point with band energies (22 atoms, 40 k-points, bands at 63 k-points): 18 s on 16 vCPUs (AMD EPYC).", "revPBE single point with band energies (22 atoms, 40 k-points, bands at 14 k-points): 20 s on 4 vCPUs (AMD EPYC).", "Together these used 14 vCPU-minutes."]}}